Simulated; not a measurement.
{"series": "The ions of M(CO)3(SMe2), in the gas", "what_changes": "the central atom, M", "about": "These values are gathered from the members' own records, and the series may have further members that aren't given here. A pair of members is compared in the methods that have both. The methods disagree on it if two put it in opposite orders, each by more than any stated margin, and it's otherwise too close to tell if one is within that margin. Signs are counted likewise. A percentage is null where the mean size is within the margin. Agreement between methods doesn't show that they're right.", "quantities": [{"quantity": "the vertical ionisation energy, in eV", "methods_and_checks": ["Single points in PySCF, in a triple-zeta basis with diffuse functions (quadruple zeta for CCSD(T)), on ωB97X-D3(BJ) structures, with a shared spin–orbit shift and, unless the value is vertical, zero-point energy. A member may never have been made. The check that follows covers only the members that are marked as within it. On 24 measured vertical ionisation energies of transition metals' compounds (d⁰ and d¹⁰ halides and oxides, metallocenes and two carbonyls), ωB97M-V is off by a mean of 0.22 eV (2.3%), which passes the limit of 5% that was set beforehand, as do its trends."], "members": [{"member": "Fe(CO)3(SMe2)", "note": "The methods disagree on the spin of Fe(CO)3(SMe2): the singlet is lower in B2GP-PLYP-D3(BJ), by up to 1.73 eV. The relaxed Fe(CO)3(SMe2) is taken as the triplet in every method. In the reference determinant of B2GP-PLYP-D3(BJ), Fe(CO)3(SMe2) is a mixture of spins (⟨S²⟩ is 2.72, against 2.00 for a pure triplet), which makes B2GP-PLYP-D3(BJ) less sure.", "ωB97M-V": 6.86, "PBE0-D3(BJ)": 7.03, "r²SCAN-D4": 7.41, "B2GP-PLYP-D3(BJ)": 6.9}, {"member": "Ni(CO)3(SMe2)", "note": "The double hybrid lies 1.72 eV outside the other functionals' range for this value. Either side may be wrong, as where one determinant describes a species badly.", "ωB97M-V": 7.39, "PBE0-D3(BJ)": 7.48, "r²SCAN-D4": 7.8, "B2GP-PLYP-D3(BJ)": 9.52}, {"member": "Pt(CO)3(SMe2)", "ωB97M-V": 7.99, "PBE0-D3(BJ)": 7.94, "r²SCAN-D4": 7.9, "B2GP-PLYP-D3(BJ)": 8.12}], "agreement": {"margin": 0.05, "all methods": {"on_each_member's_sign": {"agree": 3, "disagree": 0}, "on_each_pair's_order": {"agree": 2, "disagree": 1}}, "PBE0-D3(BJ) against ωB97M-V": {"on_each_member's_sign": {"agree": 3, "disagree": 0}, "on_each_pair's_order": {"agree": 3, "disagree": 0}, "mean_difference": 0.07, "mean_absolute_difference_as_percent_of_the_mean_size": 1.4, "mean_absolute_difference_in_changes_between_members_as_percent_of_their_mean_size": 19.5}, "r²SCAN-D4 against ωB97M-V": {"on_each_member's_sign": {"agree": 3, "disagree": 0}, "on_each_pair's_order": {"agree": 3, "disagree": 0}, "mean_difference": 0.29, "mean_absolute_difference_as_percent_of_the_mean_size": 4.7, "mean_absolute_difference_in_changes_between_members_as_percent_of_their_mean_size": 56.6}, "B2GP-PLYP-D3(BJ) against ωB97M-V": {"on_each_member's_sign": {"agree": 3, "disagree": 0}, "on_each_pair's_order": {"agree": 2, "disagree": 1}, "mean_difference": 0.767, "mean_absolute_difference_as_percent_of_the_mean_size": 10.3, "mean_absolute_difference_in_changes_between_members_as_percent_of_their_mean_size": 185.0}}}, {"quantity": "the adiabatic ionisation energy, in eV", "methods_and_checks": ["Single points in PySCF, in a triple-zeta basis with diffuse functions (quadruple zeta for CCSD(T)), on ωB97X-D3(BJ) structures, with a shared spin–orbit shift and, unless the value is vertical, zero-point energy. A member may never have been made. Each ion has the lowest form that any start reached. Other isomers weren't searched for, and may lie lower. The check that follows covers only the members that are marked as within it. On 23 measured adiabatic ionisation energies of transition metals' compounds (small oxides, carbonyls, Cp compounds and three monofluorides), ωB97M-V is off by a mean of 0.22 eV (2.9%), which passes the limit of 5% that was set beforehand, as do its trends."], "members": [{"member": "Fe(CO)3(SMe2)", "note": "The methods disagree on the spin of Fe(CO)3(SMe2): the singlet is lower in B2GP-PLYP-D3(BJ), by up to 1.73 eV. The relaxed Fe(CO)3(SMe2) is taken as the triplet in every method. The methods disagree on the spin of Fe(CO)3(SMe2)⁺: the quartet is lower in ωB97M-V, by up to 0.11 eV. The relaxed Fe(CO)3(SMe2)⁺ is taken as the doublet in every method. Its own record has more doubts.", "ωB97M-V": 6.3, "PBE0-D3(BJ)": 6.53, "r²SCAN-D4": 6.83, "B2GP-PLYP-D3(BJ)": 6.24}, {"member": "Ni(CO)3(SMe2)", "note": "The double hybrid lies 1.50 eV outside the other functionals' range for this value. Either side may be wrong, as where one determinant describes a species badly.", "ωB97M-V": 6.8, "PBE0-D3(BJ)": 7.04, "r²SCAN-D4": 7.68, "B2GP-PLYP-D3(BJ)": 9.19}, {"member": "Pt(CO)3(SMe2)", "ωB97M-V": 7.33, "PBE0-D3(BJ)": 7.36, "r²SCAN-D4": 7.45, "B2GP-PLYP-D3(BJ)": 7.55}], "agreement": {"margin": 0.05, "all methods": {"on_each_member's_sign": {"agree": 3, "disagree": 0}, "on_each_pair's_order": {"agree": 2, "disagree": 1}}, "PBE0-D3(BJ) against ωB97M-V": {"on_each_member's_sign": {"agree": 3, "disagree": 0}, "on_each_pair's_order": {"agree": 3, "disagree": 0}, "mean_difference": 0.167, "mean_absolute_difference_as_percent_of_the_mean_size": 2.4, "mean_absolute_difference_in_changes_between_members_as_percent_of_their_mean_size": 20.4}, "r²SCAN-D4 against ωB97M-V": {"on_each_member's_sign": {"agree": 3, "disagree": 0}, "on_each_pair's_order": {"agree": 2, "disagree": 1}, "mean_difference": 0.51, "mean_absolute_difference_as_percent_of_the_mean_size": 7.5, "mean_absolute_difference_in_changes_between_members_as_percent_of_their_mean_size": 73.8}, "B2GP-PLYP-D3(BJ) against ωB97M-V": {"on_each_member's_sign": {"agree": 3, "disagree": 0}, "on_each_pair's_order": {"agree": 2, "disagree": 1}, "mean_difference": 0.85, "mean_absolute_difference_as_percent_of_the_mean_size": 13.1, "mean_absolute_difference_in_changes_between_members_as_percent_of_their_mean_size": 237.9}}}, {"quantity": "the adiabatic electron affinity, in eV", "methods_and_checks": ["Single points in PySCF, in a triple-zeta basis with diffuse functions (quadruple zeta for CCSD(T)), on ωB97X-D3(BJ) structures, with a shared spin–orbit shift and, unless the value is vertical, zero-point energy. A member may never have been made. Each ion has the lowest form that any start reached. Other isomers weren't searched for, and may lie lower. The check that follows covers only the members that are marked as within it. On 36 measured adiabatic electron affinities of transition metals' compounds (mostly oxides and carbonyls, with only two halides), ωB97M-V is off by a mean of 0.20 eV (9.8%), which passes the limit of 12% that was set beforehand, as do its trends."], "members": [{"member": "Fe(CO)3(SMe2)", "note": "Fe(CO)3(SMe2)⁻ has 1 stretched or broken C–S bond (2.86 Å) and 1 new Fe–C contact at a bonding distance (2.06 Å). So this value isn't comparable with an intact ion's. That form came from a start with a ligand already split, which anions with most other ligands didn't have. The methods disagree on the spin of Fe(CO)3(SMe2): the singlet is lower in B2GP-PLYP-D3(BJ), by up to 1.73 eV. The relaxed Fe(CO)3(SMe2) is taken as the triplet in every method. In the reference determinant of B2GP-PLYP-D3(BJ), Fe(CO)3(SMe2) is a mixture of spins (⟨S²⟩ is 2.72, against 2.00 for a pure triplet), which makes B2GP-PLYP-D3(BJ) less sure. Its own record has more doubts.", "ωB97M-V": 1.92, "PBE0-D3(BJ)": 1.9, "r²SCAN-D4": 2.26, "B2GP-PLYP-D3(BJ)": 2.83}, {"member": "Ni(CO)3(SMe2)", "note": "Ni(CO)3(SMe2)⁻ has 1 stretched or broken C–S bond (3.72 Å) and 1 new C–C contact at a bonding distance (1.53 Å). So this value isn't comparable with an intact ion's. That form came from a start with a ligand already split, which anions with most other ligands didn't have. The methods disagree on the form of Ni(CO)3(SMe2)⁻: another is lower in B2GP-PLYP-D3(BJ), by up to 1.36 eV. The double hybrid lies 2.21 eV outside the other functionals' range for this value. Either side may be wrong, as where one determinant describes a species badly.", "ωB97M-V": 0.65, "PBE0-D3(BJ)": 0.82, "r²SCAN-D4": 0.85}, {"member": "Pt(CO)3(SMe2)", "note": "Pt(CO)3(SMe2)⁻ has 1 stretched or broken Pt–S bond (5.03 Å). Without the long bond, its pieces are C3O3Pt (Hirshfeld charge -0.91) and C2H6S (Hirshfeld charge -0.09). So this value isn't comparable with an intact ion's.", "ωB97M-V": 0.94, "PBE0-D3(BJ)": 1.18, "r²SCAN-D4": 1.33, "B2GP-PLYP-D3(BJ)": 0.97}]}, {"quantity": "the peak of the total cross section for ionisation by electrons, in Å²", "methods_and_checks": ["The binary-encounter-Bethe (BEB) model, on PySCF's Hartree–Fock orbitals with its threshold moved to DFT's ionisation energy, or on G₀W₀'s levels from ωB97X-D3(BJ). Both have core potentials beyond Ne. On 1 measured peak cross section of a transition metal's compound, BEB on Hartree–Fock's levels is off by 0.30 Å² (2.0%), but that is too few to judge."], "members": [{"member": "Fe(CO)3(SMe2)", "note": "The methods disagree on the spin of Fe(CO)3(SMe2): the singlet is lower in B2GP-PLYP-D3(BJ), by up to 1.73 eV. The relaxed Fe(CO)3(SMe2) is taken as the triplet in every method. In the reference determinant of B2GP-PLYP-D3(BJ), Fe(CO)3(SMe2) is a mixture of spins (⟨S²⟩ is 2.72, against 2.00 for a pure triplet), which makes B2GP-PLYP-D3(BJ) less sure.", "BEB on Hartree–Fock's levels": 19.0, "BEB on G₀W₀'s levels": 23.7}, {"member": "Ni(CO)3(SMe2)", "BEB on Hartree–Fock's levels": 19.0, "BEB on G₀W₀'s levels": 22.9}, {"member": "Pt(CO)3(SMe2)", "BEB on Hartree–Fock's levels": 22.3, "BEB on G₀W₀'s levels": 26.4}], "agreement": {"BEB on G₀W₀'s levels against BEB on Hartree–Fock's levels": {"on_each_member's_sign": {"agree": 3, "disagree": 0}, "on_each_pair's_order": {"agree": 2, "disagree": 0, "too_close_to_tell": 1}, "mean_difference": 4.23, "mean_absolute_difference_as_percent_of_the_mean_size": 21.1, "mean_absolute_difference_in_changes_between_members_as_percent_of_their_mean_size": 24.2}}}, {"quantity": "the mean static electronic polarisability, in Å³", "methods_and_checks": ["ωB97M-V without its VV10 term, in PySCF, with all electrons in x2c-TZVPPall and diffuse functions. The polarisability is the electronic part alone, from the dipole in small static fields. The check that follows covers only the members that are marked as within it. On 16 measured polarisabilities (of hydrides, halides, three metallocenes and OsO4), ωB97M-V is off by a mean of 0.31 Å³ (3.6%), which passes the limit of 6% that was set beforehand, as do its trends."], "members": [{"member": "Fe(CO)3(SMe2)", "note": "The methods disagree on the spin of Fe(CO)3(SMe2): the singlet is lower in B2GP-PLYP-D3(BJ), by up to 1.73 eV. The relaxed Fe(CO)3(SMe2) is taken as the triplet in every method. In the reference determinant of B2GP-PLYP-D3(BJ), Fe(CO)3(SMe2) is a mixture of spins (⟨S²⟩ is 2.72, against 2.00 for a pure triplet), which makes B2GP-PLYP-D3(BJ) less sure.", "ωB97M-V": 19.1}, {"member": "Ni(CO)3(SMe2)", "ωB97M-V": 18.0}, {"member": "Pt(CO)3(SMe2)", "ωB97M-V": 19.6}]}]}